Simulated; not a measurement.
{"formula": "Hf3NiAu2Al3", "space_group": "P-62m", "property": "Mössbauer parameters", "of": {"nucleus": "197Au"}, "method": {"name": "r²SCAN", "program": "dft", "known_error": "Those of linear gold(I) were 11 to 38% too small, and those of square-planar gold(III) up to 1.9 mm/s off, most of all where the measured one is near zero."}, "notes": ["Spin–orbit coupling is left out, which can move the gradients at and beside Hf and Au. In our tests it moved some heavy elements' by next to nothing, and Bi's in Bi₂Se₃ by over half.", "The line was fitted to shifts from −1.47 to +2.45 mm/s, so one outside that range may be further off."], "values": {"sites": {"Au": {"isomer_shift_mm_per_s": null, "quadrupole_splitting_mm_per_s": -1.96, "Vzz_1e21_V_per_m2": -18.5, "asymmetry": 0, "Vzz_axis": "along c"}}}, "structure": {"cell": {"a": 6.689, "c": 4.008}, "sites": [["Hf", "3f", 0.4021, 0, 0], ["Ni", "1a", 0, 0, 0], ["Au", "2d", "1/3", "2/3", 0.5], ["Al", "3g", 0.7638, 0, 0.5]], "relaxed_in": "r²SCAN", "starting_structure": "a calculated one from the Open Quantum Materials Database"}, "ground_state": {"method": "r²SCAN", "program": "dft", "energy_above_hull_meV_per_atom": 0, "magnetic_order": "none"}, "notes_on_the_results": {"notes": ["The parameters are for atoms at rest. Velocities are for the γ ray of 77.3 keV. The splitting has the sign of eQVzz, for the ground level's tabulated quadrupole moment Q of +547 mb (Stone, IAEA, INDC(NDS)-0833, 2021).", "At Au the isomer shift comes out as +6.04 mm/s.", "By Löwdin's projections in the DFT code, Au's d orbitals hold 9.42 electrons, and dxy + dx²−y² − (dxz + dyz)/2 − dz² is +0.01, with z along the axis of Vzz. These counts move charge from anions to cations, so they compare only between sites with like neighbours, and to about 0.03 electron. A positive imbalance makes Vzz more positive, but uneven p orbitals, which aren't counted, often outweigh it.", "The isomer shift is against a source in Pt, from the density at the nucleus by a straight line that is fitted to the measured shifts of 12 sites. It misses those by nearly a fifth of their range, so the shift isn't given as a value."]}, "run_times": {"this_property": ["r²SCAN single point with electric field gradients (9 atoms, 2,880 k-points): 2.9 min on 4 vCPUs (Intel Xeon).", "r²SCAN single point with electric field gradients on a coarser k-mesh as a check (9 atoms, 1,600 k-points): 69 s on 4 vCPUs (Intel Xeon).", "r²SCAN single point (9 atoms, 768 k-points): 49 s on 4 vCPUs (AMD EPYC).", "Together these used 20 vCPU-minutes."]}}